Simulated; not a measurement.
{"formula": "C8H6O5Zn", "space_group": "C2/c", "property": "phonon spectrum", "method": {"name": "harmonic phonons by finite displacements in r²SCAN+rVV10", "program": "Our DFT code for the forces and phonopy 4.13 for the interpolation, with our own scripts for the force constants and sums", "known_error": "In our tests of r²SCAN, 11 of 136 crystals with a measured structure had an imaginary mode, and in 7 crystals whose lowest mode was at 20i to 73i cm⁻¹, VASP's lay within 9 cm⁻¹ of it."}, "notes": ["The LO–TO splitting is from Born charges and ε∞ found by perturbation theory in our DFT code with r²SCAN.", "The optical frequencies at Γ are without the shift of the longitudinal modes.", "The zone's boundary is listed only where a wave doubles the cell.", "A negative frequency is an imaginary one.", "Wavevectors q are in the reciprocal axes of the conventional cell.", "The remaining notes are on the crystal's structure and ground state.", "The gap in r²SCAN+rVV10 is typically 20 to 30% too narrow, by our tests."], "caution": "Some of these results are doubtful; see the notes after them.", "structure": {"cell": {"a": 17.934, "b": 6.446, "c": 6.862, "beta": 92.5}, "sites": [["Zn", "4e", 0, 0.1897, 0.25], ["H", "8f", 0.0231, 0.4095, 0.848], ["H", "8f", 0.1392, 0.4626, 0.0701], ["H", "8f", 0.233, 0.1046, 0.3661], ["C", "8f", 0.1024, 0.0851, 0.9257], ["C", "8f", 0.1787, 0.1708, 0.9632], ["C", "8f", 0.1879, 0.3709, 0.0388], ["C", "8f", 0.2411, 0.0503, 0.9245], ["O", "4e", 0, 0.4959, 0.25], ["O", "8f", 0.0459, 0.193, 0.9653], ["O", "8f", 0.0972, 0.0947, 0.3525]], "relaxed_in": "r²SCAN+rVV10", "starting_structure": "a measured one from the Crystallography Open Database"}, "values": {"has_imaginary_modes": null, "highest_frequency_cm-1": 3361, "optical_frequencies_at_gamma_cm-1": [21, 58, 82, 95, 101, 102, 108, 114, 117, 123, 133, 136, 145, 152, 155, 158, 168, 182, 193, 201, 218, 234, 239, 245, 278, 284, 285, 294, 297, 315, 331, 416, 420, 420, 439, 466, 469, 479, 500, 500, 507, 577, 589, 593, 603, 630, 641, 643, 644, 654, 699, 706, 720, 723, 734, 738, 770, 782, 797, 832, 832, 833, 847, 869, 871, 875, 882, 902, 904, 1007, 1008, 1008, 1010, 1030, 1031, 1125, 1127, 1152, 1153, 1170, 1172, 1192, 1198, 1314, 1315, 1370, 1375, 1382, 1387, 1419, 1422, 1425, 1449, 1510, 1520, 1522, 1536, 1548, 1571, 1609, 1611, 1636, 1637, 1667, 1681, 3172, 3172, 3173, 3174, 3189, 3190, 3191, 3191, 3294, 3299, 3312, 3331], "highest_longitudinal_frequency_at_gamma_cm-1": 3360, "frequencies_at_zone_boundary_cm-1": {"q = (1, 0, 0)": [10, 32, 54, 57, 70, 79, 83, 84, 105, 113, 115, 122, 129, 132, 145, 148, 150, 155, 164, 171, 175, 189, 197, 224, 231, 244, 256, 280, 284, 285, 287, 306, 313, 317, 403, 416, 420, 440, 467, 469, 482, 504, 505, 510, 582, 589, 591, 602, 631, 642, 648, 650, 650, 701, 708, 720, 720, 722, 751, 763, 777, 816, 832, 836, 839, 839, 869, 871, 875, 883, 902, 905, 1007, 1008, 1009, 1011, 1030, 1032, 1125, 1126, 1152, 1153, 1170, 1172, 1192, 1198, 1314, 1315, 1370, 1376, 1389, 1418, 1420, 1421, 1444, 1447, 1522, 1523, 1529, 1536, 1552, 1554, 1612, 1613, 1636, 1637, 1668, 1681, 3172, 3172, 3173, 3174, 3189, 3190, 3191, 3191, 3296, 3308, 3312, 3332], "q = (1/2, 1/2, 0)": [12, 16, 48, 57, 68, 76, 87, 91, 97, 113, 122, 123, 128, 129, 142, 146, 149, 151, 162, 174, 186, 195, 202, 202, 220, 246, 271, 280, 285, 287, 294, 298, 302, 326, 422, 422, 424, 430, 467, 472, 479, 498, 507, 510, 582, 588, 597, 601, 636, 641, 642, 645, 655, 702, 703, 720, 722, 725, 750, 763, 783, 808, 833, 836, 838, 840, 867, 867, 871, 872, 908, 908, 1003, 1003, 1014, 1014, 1031, 1032, 1124, 1124, 1153, 1153, 1171, 1171, 1195, 1196, 1314, 1314, 1373, 1374, 1387, 1401, 1417, 1419, 1427, 1434, 1513, 1521, 1523, 1535, 1550, 1595, 1610, 1637, 1637, 1645, 1662, 1682, 3172, 3172, 3173, 3173, 3190, 3190, 3190, 3190, 3295, 3296, 3315, 3358], "q = (1, 0, 1/2)": [29, 29, 45, 45, 72, 72, 98, 98, 116, 116, 126, 126, 131, 131, 141, 141, 162, 162, 166, 166, 182, 182, 185, 185, 253, 253, 269, 269, 285, 285, 294, 294, 313, 313, 418, 418, 423, 423, 468, 468, 495, 495, 504, 504, 586, 586, 598, 598, 629, 629, 644, 644, 695, 695, 709, 709, 722, 722, 748, 748, 803, 803, 833, 833, 841, 841, 871, 871, 878, 878, 904, 904, 1007, 1007, 1010, 1010, 1031, 1031, 1126, 1126, 1152, 1152, 1171, 1171, 1194, 1194, 1314, 1314, 1373, 1373, 1404, 1404, 1419, 1419, 1430, 1430, 1521, 1521, 1539, 1539, 1550, 1550, 1615, 1615, 1637, 1637, 1670, 1670, 3172, 3172, 3174, 3174, 3189, 3189, 3191, 3191, 3295, 3295, 3329, 3329], "q = (1/2, 1/2, 1/2)": [29, 41, 46, 56, 78, 81, 92, 93, 106, 108, 113, 116, 132, 133, 135, 142, 155, 158, 162, 168, 176, 183, 204, 208, 236, 244, 261, 272, 285, 286, 294, 303, 317, 320, 416, 421, 422, 437, 469, 474, 490, 493, 498, 507, 582, 591, 592, 603, 629, 630, 642, 646, 693, 694, 702, 710, 720, 725, 754, 770, 786, 801, 832, 836, 836, 841, 866, 867, 873, 875, 907, 908, 1003, 1003, 1014, 1014, 1031, 1032, 1124, 1124, 1153, 1153, 1171, 1171, 1195, 1196, 1314, 1314, 1373, 1374, 1386, 1399, 1418, 1420, 1427, 1434, 1521, 1522, 1524, 1541, 1560, 1587, 1610, 1623, 1637, 1637, 1669, 1669, 3172, 3173, 3173, 3173, 3190, 3190, 3190, 3190, 3290, 3293, 3336, 3342], "q = (0, 0, 1/2)": [34, 34, 57, 57, 60, 60, 92, 92, 98, 98, 122, 122, 133, 133, 147, 147, 152, 152, 168, 168, 189, 189, 200, 200, 235, 235, 276, 276, 284, 284, 300, 300, 319, 319, 418, 418, 430, 430, 470, 470, 488, 488, 502, 502, 579, 579, 602, 602, 627, 627, 646, 646, 692, 692, 706, 706, 723, 723, 767, 767, 791, 791, 832, 832, 842, 842, 871, 871, 877, 877, 904, 904, 1008, 1008, 1010, 1010, 1031, 1031, 1126, 1126, 1152, 1152, 1171, 1171, 1194, 1194, 1314, 1314, 1373, 1373, 1385, 1385, 1420, 1420, 1436, 1436, 1521, 1521, 1522, 1522, 1572, 1572, 1610, 1610, 1637, 1637, 1670, 1670, 3172, 3172, 3174, 3174, 3189, 3189, 3191, 3191, 3300, 3300, 3328, 3328]}, "dispersion_cm-1": {"(ζ, 0, 0)": {"ζ = 0": [0, 0, 0, 21, 61, 84, 95, 101, 102, 108, 114, 117, 123, 133, 136, 145, 152, "…", 3191, 3299, 3308, 3312, 3331], "ζ = 1/2*": [16, 20, 33, 51, 68, 84, 85, 99, 102, 106, 120, 125, 127, 129, 131, "…", 3191, 3191, 3297, 3308, 3312, 3331], "ζ = 1": [10, 32, 54, 57, 70, 79, 83, 84, 105, 113, 115, 122, 129, 132, 145, "…", 3191, 3191, 3296, 3307, 3312, 3332]}, "(0, ζ, 0)": {"ζ = 0": [0, 0, 0, 21, 58, 82, 95, 101, 102, 108, 114, 117, 124, 133, 136, 145, 152, "…", 3191, 3294, 3299, 3312, 3360], "ζ = 1/2*": [7, 13, 44, 58, 69, 82, 92, 97, 98, 101, 123, 124, 129, 132, 136, "…", 3190, 3190, 3294, 3297, 3315, 3358], "ζ = 3/4*": [-17, 32, 43, 59, 68, 76, 90, 95, 99, 112, 120, 126, 128, 132, 134, "…", 3191, 3295, 3301, 3313, 3346], "ζ = 1": [10, 32, 54, 57, 70, 79, 83, 84, 105, 113, 115, 122, 129, 132, 145, "…", 3191, 3191, 3296, 3307, 3312, 3332]}, "(0, 0, ζ)": {"ζ = 0": [0, 0, 0, 21, 59, 87, 95, 101, 102, 108, 114, 118, 123, 133, 136, 145, 152, "…", 3191, 3299, 3312, 3313, 3331], "ζ = 1/12*": [-3, 10, 13, 25, 59, 87, 93, 101, 103, 109, 113, 117, 123, 135, 136, "…", 3191, 3191, 3299, 3309, 3316, 3331], "ζ = 1/4*": [14, 29, 36, 39, 56, 83, 89, 99, 100, 109, 113, 118, 125, 138, 142, "…", 3191, 3191, 3299, 3304, 3321, 3330], "ζ = 1/2": [34, 34, 57, 57, 60, 60, 92, 92, 98, 98, 122, 122, 133, 133, 147, 147, 152, 152, 168, 168, 189, 189, 200, 200, 235, 235, 276, 276, 284, 284, "…", 3174, 3174, 3189, 3189, 3191, 3191, 3300, 3300, 3328, 3328]}}, "density_of_states": {"bin_width_cm-1": 200, "percent_of_modes": [19, 9, 11, 12, 9, 12, 5, 9, 5, 0, 0, 0, 0, 0, 0, 7, 3], "percent_imaginary": 0.2}, "mean_frequency_cm-1": null, "zero_point_energy_meV_per_atom": null, "vibrational_entropy_J_per_K_mol_atoms": null, "isochoric_heat_capacity_J_per_K_mol_atoms": null}, "ground_state": {"method": "r²SCAN+rVV10", "program": "our DFT code", "energy_above_hull_meV_per_atom": 148, "magnetic_order": "none"}, "notes_on_the_results": {"notes": ["The force constants are from frozen waves at 6 distinct wavevectors, on a superlattice that is at least 12 Å across. One more wave was calculated, where the interpolation was imaginary. 2 further waves were calculated apart, and the interpolation doesn't use them.", "It isn't settled whether any mode is imaginary. The lowest calculated mode is 16i cm⁻¹ at q = (1, 1/3, 0). That mode's stiffness is within the calculation's noise of zero. It has 65% of its kinetic energy on O and 25% on C. O moves furthest.", "The sums over the modes don't count as values, since they need every mode to be real, which is in doubt. With every imaginary mode, which is 0.2% of all, taken as a real one of the same size, the sums over the zone give a mean frequency of 986 cm⁻¹, a zero-point energy of 183.3 meV per atom, and at 298 K an entropy of 11.9 and a heat capacity of 10.8 J/(K·mol of atoms). The lowest gap in the spectrum runs from 331 to 403 cm⁻¹.", "The dispersion's lines are in the reciprocal axes of the conventional cell, and run from Γ up to the wave that doubles the primitive cell. A point with * is interpolated, which is least sure for the lowest branches, and can make a real mode imaginary. At ζ = 0 the longitudinal modes have their shift for that direction. A mode with * that lies below the lowest calculated one may be the interpolation's own error. Here the interpolation may well make the lowest modes too soft. Only the lowest and the highest modes are listed, and … stands for the rest."]}, "run_times": {"this_property": ["Our DFT code, r²SCAN+rVV10 single point, 431 runs: from 6 s (40 atoms, 48 k-points) to 2.7 min (160 atoms, 12 k-points) on 16 vCPUs, summing to 2.8 h.", "Our DFT code, r²SCAN DFPT permittivity and Born charges with their ground state (40 atoms, 24 k-points, further k-points of its own for the field's response): 11 s on 16 vCPUs (AMD EPYC).", "phonopy, phonon spectrum and thermal properties from given force constants (40 atoms): 28 s on 4 vCPUs (AMD EPYC).", "phonopy, phonon density of states from given force constants (40 atoms): 25 s on 4 vCPUs (Intel Xeon).", "phonopy, phonon dispersion from given force constants (40 atoms): 2 s on 4 vCPUs (AMD EPYC).", "Together these used 46 vCPU-hours."]}}